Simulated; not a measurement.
{"formula": "FrNa5P2", "space_group": "Immm", "property": "spin–orbit splittings at the band edges", "method": {"name": "r²SCAN with spin–orbit coupling", "program": "dft", "known_error": "In our tests on 11 semiconductors with no atom heavier than tellurium, r²SCAN's split-off energies were typically 5% under the measured ones (in Carrier and Wei, arXiv:cond-mat/0403409), while its gaps are usually too narrow, and its spin splittings have had only one test against measurement (Sakano et al., arXiv:1205.3005)."}, "notes": ["The bands, and so the gap, were made self-consistent with spin–orbit coupling, with no atom moved.", "The crystal has an inversion, which with time reversal keeps every level twofold, so no band's spins are split.", "The remaining notes are on the crystal's structure and ground state.", "Nearly all the compounds of Fr from which the hull is built are copies of like elements' compounds, so a missing competing phase is likelier than usual."], "caution": "The crystal's structure or ground state is in some doubt; see the notes after the results.", "values": {"r²SCAN_gap_without_the_coupling_eV": 0.31, "r²SCAN_gap_with_the_coupling_eV": 0.31, "valence_top_at": "Γ", "conduction_bottom_at": "Γ", "valence_spin_splitting_meV": 0, "valence_spin_splitting_coefficient_α_eV_Å": 0, "conduction_spin_splitting_meV": 0, "conduction_spin_splitting_coefficient_α_eV_Å": 0}, "structure": {"cell": {"a": 4.918, "b": 8.589, "c": 11.739}, "sites": [["Fr", "2a", 0, 0, 0], ["Na", "2d", 0.5, 0, 0.5], ["Na", "8l", 0, 0.1774, 0.3024], ["P", "4j", 0.5, 0, 0.2666]], "relaxed_in": "r²SCAN+rVV10", "starting_structure": "a guess, made by putting other elements into another crystal's structure, with its cell estimated from like compounds, by learned potentials and a fit to DFT's volumes"}, "ground_state": {"method": "r²SCAN+rVV10", "program": "dft", "energy_above_hull_meV_per_atom": 30, "magnetic_order": "none"}, "notes_on_the_results": {"notes": ["Without the coupling, neither edge is a threefold level that lies clear of the other bands, so no split-off energy is given.", "The remaining notes are on the crystal's structure and ground state.", "In r²SCAN+rVV10, a gap as narrow as this crystal's is often half the real one, or less."]}, "run_times": {"this_property": ["r²SCAN single point, 2 runs (8 atoms): 10 s (45 k-points) and 22 s (192 k-points) on 4 vCPUs (Intel Xeon).", "r²SCAN single point with band energies (8 atoms, 128 k-points, bands at 117 k-points): 13 s on 16 vCPUs (Intel Xeon).", "r²SCAN single point with band energies (8 atoms, 128 k-points, bands at 11 k-points): 16 s on 4 vCPUs (Intel Xeon).", "r²SCAN+SOC single point with band energies (8 atoms, 72 k-points, with a search for the band edges over many further k-points): 80 s on 16 vCPUs (Intel Xeon).", "Together these used 28 vCPU-minutes."]}}